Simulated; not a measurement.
{"formula": "CaU2Si2O10(OH)2·5H2O", "space_group": "P2_1", "property": "electric field gradients and quadrupole couplings", "method": {"name": "r²SCAN", "program": "dft", "known_error": "In our tests on 74 crystals, 83 quadrupole couplings of various elements lay typically 10% from the measured ones, and within 25% four times in five, though small ones can be far off."}, "notes": ["The gradients are for atoms at rest. Vzz is the tensor's principal value of largest size. A coupling is the size of eQVzz/h, for the isotope's tabulated quadrupole moment Q (Stone, IAEA, INDC(NDS)-0833, 2021). A site's number counts its element's sites in the structure's order. The gradients are calculated with harder PAW data than usual, which can change the gradients at elements other than U by about a tenth.", "Spin–orbit coupling is left out, which can move the gradients at and beside U. In our tests it moved some heavy elements' by next to nothing, and Bi's in Bi₂Se₃ by over half.", "Our tests had no ²H. Where water or a CH₃, NH₃ or NH₄ group turns, a measured coupling is an average, and can be far smaller.", "The remaining notes are on the crystal's structure and ground state.", "Where empty 5f levels set the gap, that in r²SCAN can be far narrower than a hybrid functional's, and we haven't tested it against measurement.", "With spin–orbit coupling a gap in r²SCAN is usually too narrow, so it needn't be nearer the real one than the gap without."], "caution": "Some of these results are doubtful; see the notes after them.", "values": {"sites": {"Ca": {"Vzz_1e21_V_per_m2": -0.54, "asymmetry": 0.98, "isotope": "43Ca", "quadrupole_coupling_size_MHz": 0.529, "highest_NQR_line_MHz": 0.102}, "U1": {"Vzz_1e21_V_per_m2": 84.9, "asymmetry": 0.14, "Vzz_axis": "along c (towards a neighbouring O)"}, "U2": {"Vzz_1e21_V_per_m2": 89.5, "asymmetry": 0.15, "Vzz_axis": "along c (towards a neighbouring O)"}, "H1": {"Vzz_1e21_V_per_m2": 3.44, "asymmetry": 0.07, "isotope": "2H", "quadrupole_coupling_size_MHz": 0.238, "highest_NQR_line_MHz": 0.182}, "H2": {"Vzz_1e21_V_per_m2": 2.91, "asymmetry": 0.14, "isotope": "2H", "quadrupole_coupling_size_MHz": 0.201, "highest_NQR_line_MHz": 0.158}, "H3": {"Vzz_1e21_V_per_m2": 3.2, "asymmetry": 0.14, "isotope": "2H", "quadrupole_coupling_size_MHz": 0.221, "highest_NQR_line_MHz": 0.174}, "H4": {"Vzz_1e21_V_per_m2": 3.12, "asymmetry": 0.11, "isotope": "2H", "quadrupole_coupling_size_MHz": 0.216, "highest_NQR_line_MHz": 0.168}, "H5": {"Vzz_1e21_V_per_m2": 3.37, "asymmetry": 0.11, "isotope": "2H", "quadrupole_coupling_size_MHz": 0.233, "highest_NQR_line_MHz": 0.181}, "H6": {"Vzz_1e21_V_per_m2": 3.84, "asymmetry": 0.11, "isotope": "2H", "quadrupole_coupling_size_MHz": 0.266, "highest_NQR_line_MHz": 0.207}, "H7": {"Vzz_1e21_V_per_m2": 3.59, "asymmetry": 0.13, "isotope": "2H", "quadrupole_coupling_size_MHz": 0.248, "highest_NQR_line_MHz": 0.194}, "H8": {"Vzz_1e21_V_per_m2": 3.59, "asymmetry": 0.1, "isotope": "2H", "quadrupole_coupling_size_MHz": 0.248, "highest_NQR_line_MHz": 0.192}, "H9": {"Vzz_1e21_V_per_m2": 3.43, "asymmetry": 0.11, "isotope": "2H", "quadrupole_coupling_size_MHz": 0.237, "highest_NQR_line_MHz": 0.184}, "H10": {"Vzz_1e21_V_per_m2": 3.35, "asymmetry": 0.12, "isotope": "2H", "quadrupole_coupling_size_MHz": 0.231, "highest_NQR_line_MHz": 0.18}, "H11": {"Vzz_1e21_V_per_m2": 3.42, "asymmetry": 0.1, "isotope": "2H", "quadrupole_coupling_size_MHz": 0.237, "highest_NQR_line_MHz": 0.183}, "H12": {"Vzz_1e21_V_per_m2": 3.46, "asymmetry": 0.09, "isotope": "2H", "quadrupole_coupling_size_MHz": 0.239, "highest_NQR_line_MHz": 0.185}, "Si1": {"Vzz_1e21_V_per_m2": -2.16, "asymmetry": 0.37}, "Si2": {"Vzz_1e21_V_per_m2": -2.05, "asymmetry": 0.56}, "O1": {"Vzz_1e21_V_per_m2": 4.36, "asymmetry": 0.2, "isotope": "17O", "quadrupole_coupling_size_MHz": 2.7, "highest_NQR_line_MHz": 0.803}, "O2": {"Vzz_1e21_V_per_m2": 4.58, "asymmetry": 0.26, "isotope": "17O", "quadrupole_coupling_size_MHz": 2.84, "highest_NQR_line_MHz": 0.839}, "O3": {"Vzz_1e21_V_per_m2": -11.8, "asymmetry": 0.87, "isotope": "17O", "quadrupole_coupling_size_MHz": 7.32, "highest_NQR_line_MHz": 1.98}, "O4": {"Vzz_1e21_V_per_m2": 10.8, "asymmetry": 0.74, "isotope": "17O", "quadrupole_coupling_size_MHz": 6.68, "highest_NQR_line_MHz": 1.85}, "O5": {"Vzz_1e21_V_per_m2": 11.0, "asymmetry": 0.7, "isotope": "17O", "quadrupole_coupling_size_MHz": 6.82, "highest_NQR_line_MHz": 1.9}, "O6": {"Vzz_1e21_V_per_m2": -13.9, "asymmetry": 0.75, "isotope": "17O", "quadrupole_coupling_size_MHz": 8.58, "highest_NQR_line_MHz": 2.37}, "O7": {"Vzz_1e21_V_per_m2": -13.0, "asymmetry": 0.89, "isotope": "17O", "quadrupole_coupling_size_MHz": 8.05, "highest_NQR_line_MHz": 2.17}, "O8": {"Vzz_1e21_V_per_m2": -12.7, "asymmetry": 0.92, "isotope": "17O", "quadrupole_coupling_size_MHz": 7.85, "highest_NQR_line_MHz": 2.1}, "O9": {"Vzz_1e21_V_per_m2": -4.42, "asymmetry": 0.98, "isotope": "17O", "quadrupole_coupling_size_MHz": 2.74, "highest_NQR_line_MHz": 0.727}, "O10": {"Vzz_1e21_V_per_m2": -4.49, "asymmetry": 0.97, "isotope": "17O", "quadrupole_coupling_size_MHz": 2.78, "highest_NQR_line_MHz": 0.739}, "O11": {"Vzz_1e21_V_per_m2": -4.46, "asymmetry": 0.97, "isotope": "17O", "quadrupole_coupling_size_MHz": 2.76, "highest_NQR_line_MHz": 0.735}, "O12": {"Vzz_1e21_V_per_m2": -4.4, "asymmetry": 1.0, "isotope": "17O", "quadrupole_coupling_size_MHz": 2.72, "highest_NQR_line_MHz": 0.721}, "O13": {"Vzz_1e21_V_per_m2": 1.85, "asymmetry": 0.13, "isotope": "17O", "quadrupole_coupling_size_MHz": 1.14, "highest_NQR_line_MHz": 0.342}, "O14": {"Vzz_1e21_V_per_m2": 2.31, "asymmetry": 0.39, "isotope": "17O", "quadrupole_coupling_size_MHz": 1.43, "highest_NQR_line_MHz": 0.417}, "O15": {"Vzz_1e21_V_per_m2": 1.89, "asymmetry": 0.28, "isotope": "17O", "quadrupole_coupling_size_MHz": 1.17, "highest_NQR_line_MHz": 0.345}, "O16": {"Vzz_1e21_V_per_m2": 1.9, "asymmetry": 0.14, "isotope": "17O", "quadrupole_coupling_size_MHz": 1.18, "highest_NQR_line_MHz": 0.352}, "O17": {"Vzz_1e21_V_per_m2": -12.3, "asymmetry": 0.91, "isotope": "17O", "quadrupole_coupling_size_MHz": 7.59, "highest_NQR_line_MHz": 2.04}}}, "structure": {"cell": {"a": 6.676, "b": 7.012, "c": 15.833, "beta": 97.88}, "sites": [["Ca", "2a", 0.2319, 0.0024, 0.2322], ["U", "2a", 0.3637, 0.1107, 0.9937], ["U", "2a", 0.3655, 0.0444, 0.4952], ["H", "2a", 0.03, 0.674, 0.3404], ["H", "2a", 0.0322, 0.4772, 0.6279], ["H", "2a", 0.0761, 0.6656, 0.1218], ["H", "2a", 0.1485, 0.6739, 0.8231], ["H", "2a", 0.1843, 0.4194, 0.7095], ["H", "2a", 0.1765, 0.8889, 0.71], ["H", "2a", 0.2147, 0.5722, 0.1972], ["H", "2a", 0.2647, 0.4039, 0.3061], ["H", "2a", 0.2837, 0.9401, 0.7999], ["H", "2a", 0.4198, 0.2628, 0.7932], ["H", "2a", 0.4332, 0.2432, 0.6959], ["H", "2a", 0.4583, 0.3511, 0.2652], ["Si", "2a", 0.1578, 0.5459, 0.4674], ["Si", "2a", 0.1582, 0.6098, 0.9628], ["O", "2a", 0.026, 0.0374, 0.477], ["O", "2a", 0.0276, 0.1134, 0.9826], ["O", "2a", 0.0407, 0.4279, 0.6869], ["O", "2a", 0.0672, 0.6035, 0.8603], ["O", "2a", 0.0769, 0.5502, 0.3639], ["O", "2a", 0.1516, 0.6928, 0.1782], ["O", "2a", 0.2642, 0.8363, 0.7583], ["O", "2a", 0.3105, 0.3464, 0.256], ["O", "2a", 0.3124, 0.3662, 0.482], ["O", "2a", 0.3147, 0.4351, 0.9901], ["O", "2a", 0.3146, 0.7197, 0.4956], ["O", "2a", 0.3147, 0.7879, 0.9805], ["O", "2a", 0.357, 0.026, 0.3799], ["O", "2a", 0.357, 0.1209, 0.8777], ["O", "2a", 0.375, 0.0936, 0.1091], ["O", "2a", 0.3807, 0.0656, 0.6103], ["O", "2a", 0.4424, 0.3356, 0.7426]], "relaxed_in": "r²SCAN", "starting_structure": "a calculated one from the Materials Project"}, "ground_state": {"method": "r²SCAN", "program": "dft", "energy_above_hull_meV_per_atom": 0, "magnetic_order": "none"}, "notes_on_the_results": {"notes": ["Where the asymmetry is near 1, Vzz's sign and axis say little.", "The remaining notes are on the crystal's structure and ground state.", "The ground state's band edges weren't searched for again with spin–orbit coupling, so its gap with that may be too wide."]}, "run_times": {"this_property": ["r²SCAN single point with electric field gradients (68 atoms, 60 k-points, 800 eV cutoff): 5.7 min on 16 vCPUs (AMD EPYC)."]}}